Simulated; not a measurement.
{"material": "amorphous SiO₂/largely crystalline HfO₂ with an oxide layer of 50% Ba and 50% Tl", "family": "dipole layers between amorphous silica and largely crystalline hafnia", "design": {"dopant": "Tl", "codopant": "Ba", "share": 50}, "added_cations_1e14_per_cm2": {"Ba": 3.63, "Tl": 3.63}, "method": "Learned potentials made this structure. NEP89 quenched the two films, and PET-MAD relaxed them, and then, with every mass set to 25 u, melted the middle of the stack at 5000 K, held it at 3200 K for 4.5 ps, cooled it to 1400 K in 9 ps and then to 100 K, and relaxed it. r²SCAN at 500 eV (PAW, Γ point, dipole correction) then relaxed it for up to 12 steps, towards 0.12 eV/Å. Atoms tagged 0 stayed where the potentials put them, and those tagged 2 moved as one body. The undoped stacks' and crystalline oxides' values were calculated beforehand in the DFT code, with the same PAW files. A threshold shift is the vacuum step of a blank, which is the same stack with a layer of HfO₂, less this stack's.", "check_against_measurements": "This method missed its check: for six elements, differences between mean shifts were 0.32 V off, where 0.25 was allowed and predicting no change gives 0.44. That supports a large change's direction, and not its size. The other quantities are unchecked. No measured shift was compared for Ba. No measured shift was compared for Tl.", "limits": "There is no silicon channel, gate metal or fixed charge, and the layer was put at the interface by hand. The potentials have no explicit long-range electrostatics. PET-MAD's energies favour large dipoles more than r²SCAN's do, so it probably exaggerates differences between layers. The slab's free faces can set its gap. The melt's height is fixed by an assumed volume for each oxide, which the added thickness mostly repeats.", "note": "This is one small glass. Its step scatters from glass to glass by 0.6 to 1.2 V, depending on the layer, so only the mean of many is a prediction. A state's shares are as the DFT code divides it among the atoms, and another division would give other shares.", "zero_of_the_shifts": "The blank only adds HfO₂ to HfO₂, which should shift nothing, yet its vacuum step lies 0.26 ± 0.05 V from that of the stack with no layer, for an unknown cause. So the zero of these shifts is unsure by about that much, and those from the blank were mostly more negative than the measured ones.", "threshold_shift_of_all_cells_V": {"mean": -1.198, "standard_error": 0.087, "cells": 123, "mean_from_the_stack_with_no_layer": -0.944}, "r2SCAN": {"vacuum_step_hafnia_less_silica_eV": -0.953, "slab_gap_eV": 3.136, "highest_filled_state_shares": {"O": 0.63, "Si": 0.0, "Hf": 0.05, "Ba": 0.0, "Tl": 0.32}, "lowest_empty_state_shares": {"O": 0.32, "Si": 0.01, "Hf": 0.06, "Ba": 0.06, "Tl": 0.56}, "threshold_shift_V": -0.722, "largest_force_left_eV_per_angstrom": 0.081, "dopants": {"Ba": {"effective_coordination_number": 5.54, "oxygen_bond_angstrom": 2.726, "share_of_its_oxygens_on_Si": 0.56, "share_of_its_oxygens_on_Hf": 0.5}, "Tl": {"effective_coordination_number": 3.41, "oxygen_bond_angstrom": 2.608, "share_of_its_oxygens_on_Si": 0.21, "share_of_its_oxygens_on_Hf": 0.86}}, "Si_O_Si_bridges": 45, "oxygens_on_one_Si": 7, "O_O_bonds": 0}, "structure_from_the_learned_potentials": {"cell_angstrom": [10.5, 10.5, 30.0], "elements": "O O O Si O O O Si Si Si O O O O Si O O O O O O O O O O Si Si O O O Si Si O Si O O Si O O O Si Si Si O Si O O Si O O O O O O O O Si O Si O O Si Si O Si O Si Si O Si O O O Hf O O Hf O O Hf O O O Hf O O Hf Hf Hf O O Hf Hf O O O Hf Hf O O O O O O O Hf O Hf Hf Hf O O O O O O O Hf O O Hf O O Hf O Hf O O O Hf Hf O Hf O O O O O O O O Hf Hf O O O Ba Ba Tl O Ba Ba O O Tl Tl O Tl", "tags": "10011101101011011000001010011010111000100000101001110010001011000011011122122111111212222111221121222212211112121222111122112111111121211222212111111111111111", "positions_angstrom": [[8.428, 9.774, 12.808], [8.244, 7.063, 5.473], [1.873, 1.411, 7.292], [0.655, 0.248, 15.662], [5.04, 4.959, 10.599], [2.385, 6.493, 10.547], [1.326, 9.439, 7.561], [6.502, 5.476, 10.926], [9.863, 2.735, 9.91], [7.905, 9.722, 8.768], [6.905, 1.54, 12.545], [9.821, 8.393, 6.751], [10.393, 9.9, 14.461], [2.057, 3.091, 13.135], [4.308, 3.884, 6.681], [2.52, 0.906, 11.786], [5.87, 2.605, 10.279], [9.495, 9.501, 9.098], [7.973, 9.884, 5.558], [5.726, 4.216, 5.958], [7.394, 2.097, 5.825], [3.8, 10.243, 7.786], [6.692, 10.474, 14.751], [7.485, 3.846, 7.874], [7.383, 5.833, 9.622], [7.238, 3.66, 6.262], [0.405, 1.994, 7.041], [0.648, 2.691, 10.928], [7.216, 4.214, 11.826], [1.698, 5.361, 8.028], [6.118, 8.458, 11.188], [2.68, 9.256, 8.409], [3.184, 3.446, 10.884], [1.897, 9.967, 11.426], [8.522, 2.125, 10.61], [7.784, 0.582, 7.887], [1.443, 4.853, 6.498], [3.001, 4.612, 5.987], [10.255, 10.46, 16.982], [8.394, 4.509, 5.483], [8.338, 4.94, 8.732], [3.43, 1.327, 7.682], [1.965, 6.646, 8.967], [0.536, 7.417, 9.024], [9.955, 9.267, 13.014], [4.382, 4.26, 8.285], [9.491, 4.322, 9.734], [0.031, 8.687, 8.154], [7.431, 8.528, 7.73], [2.221, 9.683, 9.892], [4.604, 8.038, 10.729], [5.94, 9.485, 12.428], [0.649, 3.451, 6.405], [0.347, 5.81, 5.694], [6.99, 9.32, 10.083], [4.195, 2.248, 6.594], [9.213, 5.822, 6.009], [9.158, 5.789, 7.636], [7.103, 2.592, 11.303], [9.852, 1.128, 6.161], [2.568, 8.704, 12.212], [2.153, 2.474, 11.642], [8.248, 0.815, 6.334], [3.086, 7.684, 8.348], [8.273, 8.459, 6.314], [10.147, 2.132, 8.437], [3.375, 7.388, 11.578], [4.449, 3.392, 9.759], [3.798, 1.894, 9.154], [6.997, 10.499, 13.183], [3.499, 6.483, 12.883], [6.627, 6.94, 11.714], [9.188, 1.117, 22.251], [5.265, 9.953, 22.952], [2.736, 0.904, 18.312], [3.991, 2.811, 24.15], [5.464, 6.274, 22.639], [2.884, 7.169, 18.581], [9.492, 8.104, 21.779], [2.317, 4.215, 20.524], [4.104, 2.306, 15.852], [5.389, 8.069, 18.237], [8.208, 1.24, 18.868], [2.884, 7.836, 23.896], [6.052, 2.685, 20.441], [1.096, 4.487, 22.457], [5.358, 2.741, 22.609], [7.818, 1.074, 23.788], [0.427, 6.483, 22.439], [9.902, 6.137, 20.44], [1.939, 6.399, 20.994], [5.815, 4.573, 19.787], [2.644, 4.49, 23.759], [3.445, 9.791, 24.344], [9.022, 3.894, 22.011], [7.248, 6.964, 21.641], [0.026, 2.685, 22.716], [3.952, 2.524, 18.063], [6.063, 8.222, 23.441], [6.913, 6.061, 24.137], [3.85, 4.394, 22.114], [6.378, 4.459, 22.232], [3.441, 2.488, 20.117], [8.778, 9.595, 23.75], [1.19, 8.432, 22.986], [0.968, 6.945, 19.222], [1.023, 2.599, 20.76], [6.535, 0.678, 19.936], [5.876, 6.325, 17.352], [8.039, 7.696, 23.311], [5.489, 1.075, 18.28], [9.187, 2.744, 24.269], [2.271, 3.37, 17.235], [1.513, 2.82, 24.322], [1.614, 6.245, 24.2], [1.168, 0.828, 22.781], [5.378, 9.665, 20.759], [8.345, 7.378, 20.033], [5.907, 4.168, 17.801], [4.169, 6.084, 16.311], [10.275, 9.924, 22.188], [3.918, 7.864, 22.238], [1.229, 4.94, 18.97], [2.52, 5.384, 17.281], [6.202, 0.131, 24.527], [9.493, 10.208, 18.793], [9.858, 8.166, 18.773], [0.255, 0.009, 20.267], [6.908, 6.438, 15.749], [4.15, 8.081, 20.003], [2.283, 2.909, 15.226], [0.881, 6.586, 17.071], [7.95, 4.387, 23.635], [2.145, 10.142, 15.649], [6.481, 1.012, 22.223], [7.253, 5.981, 19.013], [7.878, 9.422, 19.825], [6.712, 2.826, 24.118], [9.343, 6.12, 23.647], [3.868, 1.014, 22.274], [4.069, 6.102, 24.158], [2.28, 0.812, 20.212], [2.743, 1.21, 23.92], [2.641, 9.363, 20.269], [5.019, 6.266, 20.567], [0.627, 1.832, 15.355], [5.172, 5.049, 14.127], [0.765, 5.341, 12.378], [8.192, 8.628, 15.76], [3.833, 4.56, 18.98], [4.545, 10.037, 16.442], [1.88, 7.742, 14.841], [0.333, 9.962, 11.819], [2.002, 4.896, 15.191], [7.381, 2.244, 16.652], [9.282, 3.722, 19.608], [10.249, 7.687, 13.144], [9.539, 5.13, 16.484]]}, "structure_after_r2SCAN": {"cell_angstrom": [10.5, 10.5, 30.0], "elements": "O O O Si O O O Si Si Si O O O O Si O O O O O O O O O O Si Si O O O Si Si O Si O O Si O O O Si Si Si O Si O O Si O O O O O O O O Si O Si O O Si Si O Si O Si Si O Si O O O Hf O O Hf O O Hf O O O Hf O O Hf Hf Hf O O Hf Hf O O O Hf Hf O O O O O O O Hf O Hf Hf Hf O O O O O O O Hf O O Hf O O Hf O Hf O O O Hf Hf O Hf O O O O O O O O Hf Hf O O O Ba Ba Tl O Ba Ba O O Tl Tl O Tl", "tags": "10011101101011011000001010011010111000100000101001110010001011000011011122122111111212222111221121222212211112121222111122112111111121211222212111111111111111", "positions_angstrom": [[8.36, 9.929, 12.681], [8.244, 7.063, 5.473], [1.873, 1.411, 7.292], [0.477, 0.536, 15.505], [5.023, 5.0, 10.583], [2.36, 6.532, 10.552], [1.326, 9.439, 7.561], [6.481, 5.526, 10.901], [9.848, 2.748, 9.898], [7.905, 9.722, 8.768], [6.813, 1.632, 12.485], [9.821, 8.393, 6.751], [10.29, 10.061, 14.354], [2.007, 3.337, 13.04], [4.308, 3.884, 6.681], [2.494, 1.023, 11.817], [5.876, 2.666, 10.209], [9.495, 9.501, 9.098], [7.973, 9.884, 5.558], [5.726, 4.216, 5.958], [7.394, 2.097, 5.825], [3.8, 10.243, 7.786], [6.624, 10.632, 14.671], [7.485, 3.846, 7.874], [7.384, 5.856, 9.602], [7.238, 3.66, 6.262], [0.405, 1.994, 7.041], [0.619, 2.717, 10.905], [7.217, 4.27, 11.782], [1.698, 5.361, 8.028], [6.081, 8.506, 11.164], [2.68, 9.256, 8.409], [3.153, 3.502, 10.803], [1.878, 10.092, 11.383], [8.501, 2.16, 10.592], [7.784, 0.582, 7.887], [1.443, 4.853, 6.498], [3.001, 4.612, 5.987], [10.009, 10.907, 16.799], [8.394, 4.509, 5.483], [8.338, 4.94, 8.732], [3.43, 1.327, 7.682], [1.965, 6.646, 8.967], [0.536, 7.417, 9.024], [9.877, 9.423, 12.904], [4.382, 4.26, 8.285], [9.491, 4.338, 9.726], [0.031, 8.687, 8.154], [7.431, 8.528, 7.73], [2.222, 9.793, 9.857], [4.572, 8.09, 10.69], [5.884, 9.547, 12.388], [0.649, 3.451, 6.405], [0.347, 5.81, 5.694], [6.976, 9.348, 10.067], [4.195, 2.248, 6.594], [9.213, 5.822, 6.009], [9.158, 5.789, 7.636], [7.082, 2.66, 11.258], [9.852, 1.128, 6.161], [2.537, 8.806, 12.143], [2.118, 2.592, 11.614], [8.248, 0.815, 6.334], [3.086, 7.684, 8.348], [8.273, 8.459, 6.314], [10.147, 2.132, 8.437], [3.342, 7.461, 11.555], [4.439, 3.414, 9.74], [3.798, 1.894, 9.154], [6.928, 10.604, 13.108], [3.49, 6.613, 12.882], [6.605, 6.994, 11.676], [8.868, 1.67, 22.029], [4.945, 10.506, 22.73], [2.523, 1.377, 18.142], [3.671, 3.364, 23.927], [5.144, 6.827, 22.417], [2.582, 7.639, 18.362], [9.168, 8.659, 21.554], [2.002, 4.744, 20.334], [3.873, 2.824, 15.676], [5.056, 8.564, 17.983], [7.919, 1.783, 18.656], [2.564, 8.389, 23.674], [5.688, 3.219, 20.208], [0.776, 5.04, 22.234], [5.038, 3.294, 22.387], [7.498, 1.627, 23.565], [0.107, 7.036, 22.217], [9.586, 6.678, 20.22], [1.633, 6.953, 20.778], [5.534, 5.127, 19.607], [2.324, 5.042, 23.537], [3.125, 10.344, 24.122], [8.693, 4.443, 21.784], [6.94, 7.502, 21.419], [-0.294, 3.238, 22.494], [3.721, 3.036, 17.938], [5.743, 8.775, 23.219], [6.593, 6.614, 23.914], [3.53, 4.947, 21.892], [6.058, 5.012, 22.01], [3.102, 3.016, 19.934], [8.458, 10.148, 23.528], [0.87, 8.984, 22.764], [0.656, 7.487, 18.996], [0.689, 3.148, 20.545], [6.25, 1.208, 19.745], [5.525, 6.793, 17.141], [7.719, 8.248, 23.089], [5.252, 1.596, 18.068], [8.867, 3.297, 24.047], [1.992, 3.792, 17.112], [1.193, 3.372, 24.099], [1.294, 6.798, 23.978], [0.848, 1.381, 22.559], [5.039, 10.213, 20.506], [8.027, 7.916, 19.811], [5.609, 4.63, 17.627], [3.828, 6.421, 16.107], [9.955, 10.477, 21.966], [3.598, 8.417, 22.016], [0.916, 5.446, 18.791], [2.177, 5.817, 17.124], [5.882, 0.684, 24.305], [9.195, 10.74, 18.585], [9.55, 8.709, 18.578], [-0.06, 0.57, 20.048], [6.554, 6.831, 15.552], [3.803, 8.597, 19.784], [2.002, 3.293, 15.122], [0.563, 7.068, 16.891], [7.63, 4.94, 23.412], [1.964, 10.448, 15.6], [6.161, 1.565, 22.0], [6.932, 6.523, 18.784], [7.568, 9.969, 19.622], [6.392, 3.379, 23.895], [9.023, 6.673, 23.425], [3.548, 1.567, 22.051], [3.749, 6.655, 23.936], [1.967, 1.322, 20.007], [2.423, 1.763, 23.698], [2.276, 9.855, 20.065], [4.712, 6.82, 20.349], [0.44, 2.093, 15.073], [5.07, 5.121, 14.118], [0.511, 5.497, 12.334], [8.074, 8.897, 15.729], [3.545, 5.086, 18.8], [4.394, 10.549, 16.236], [1.858, 8.045, 14.692], [0.306, 10.102, 11.738], [1.514, 5.246, 15.038], [7.122, 2.775, 16.544], [9.031, 4.291, 19.36], [10.16, 7.845, 13.024], [9.294, 5.642, 16.121]]}, "run_times": ["melt and quench of 2 cells with the learned potential PET-MAD, 64 runs (158 atoms): 1,939 to 5,186 s each on 4 vCPUs (AMD EPYC, Intel Xeon).", "r²SCAN relaxation, 123 runs (158 atoms): 122 to 1,612 s each on 16 vCPUs (AMD EPYC, Intel Xeon).", "HSE06 single point, 4 runs (158 atoms): 371 to 1,193 s each on 16 vCPUs (AMD EPYC, Intel Xeon)."]}